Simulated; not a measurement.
{"step": "RuCl* → Ru* + Cl*", "face": "CsCl-type RuSi(110)", "about": "Part of a network of reactions for the thermal atomic layer deposition of RuSi on itself. The slab was cut from the crystal at rev-vdW-DF2's lattice (a = 2.931 Å), and is 6.3 Å thick, with its lowest 50% of atoms held and Ru and Si outermost. In rev-vdW-DF2 it had the lowest surface energy of 8 endings of 5 low-index faces that aren't polar, each in its smallest cell, at chemical potentials midway between those of the film's equilibria with its two neighbouring solids. In rev-vdW-DF2's tests of this slab with Cl, CO and an adatom, a finer k-mesh than the energies' moved an energy of adsorption by up to 0.03 eV (1.5%), a wider cell (where the site was the same) by 0.02 eV (1.1%), and more held layers by 0.04 eV (2.2%), where the percentages are of those energies' mean size. The film is taken to be this form of the crystal, though it may grow in another, or be amorphous.", "method": "Plane-wave PAW DFT in our DFT code. rev-vdW-DF2 made the structures and vibrations, from starts that learned potentials proposed, and r²SCAN+rVV10, optB88-vdW and RPBE are single points on those structures. optB88-vdW is close kin to rev-vdW-DF2, so their agreement shows little, and RPBE has no dispersion, so it binds large fragments too weakly. A star marks what is adsorbed. Each fragment is alone in its cell on a clean face, where a film that grows is crowded and rough. Energies are electronic, with no zero-point energy unless they say so. The slab is Ru32Si32, with its lowest 32 atoms held, in a cell of 0.97 nm² by 22.5 Å, with a dipole correction. Its k-mesh is 2×2 shifted for structures and 3×3 for energies, which are extrapolated from a Gaussian smearing of 0.2 eV. Each energy had a search for lower electronic states. rev-vdW-DF2's also tested for a magnet, and the other methods have spin only where it found one. Wavenumbers are with the slab held still, so by the reduced mass the stretch of a bond to one of its atoms is too low, by up to about half where that atom is much the lighter. Reactants and products are each at their lowest found, and apart, from runs that aren't among those timed here. Atoms count as bonded within 1.22 times the sum of their covalent radii plus 0.1 Å, and hollows of different stacking aren't told apart.", "search": "The learned potential PET-MAD began 18 scans and 40 guesses with the bonds half made, and refined the lowest, which it also tried at 24 other places. Another learned potential climbed from 32 copies of the lowest tops. DFT tried 3 of the lowest paths, and a lower one may exist. Moves between sites and conformers are taken to be faster than the step. One calculator jumped between all these structures, which is the likely cause of any warning on its trajectory's energy.", "known_errors": ["Against 15 barriers of small molecules on Ru, Rh, Ir and NiAl, derived from measurements (three are those of functionals that match molecular beams, one of them RPBE), the mean absolute error was 0.41 eV (46% of the mean size) in rev-vdW-DF2, 0.50 (55%) in r²SCAN+rVV10, 0.35 (39%) in optB88-vdW and 0.16 (18%) in RPBE. On average rev-vdW-DF2 put the 7 from the gas 0.56 eV (77%) too low, the 5 splittings on the surface 0.29 eV (31%) too low and the 3 recombinations 0.28 eV (22%) too high. In rev-vdW-DF2, 29 differences between them of over 0.2 eV (0.87 on average) were 58% off, and 86% had the right sign. So rev-vdW-DF2 missed our pass mark (0.2 eV and 25%, with differences under 50% off and 85% right in sign). RPBE met it. Trends between faces are barely tested. No measured case had a halogen, a precursor or a large ligand, or was on Mo or a silicide.", "In all 26 whole reactions that were checked against tabulated enthalpies (of metal halides, carbonyls and RuO₄), all four methods put the way from the gaseous precursor to the film too far uphill, by a mean 1.6 to 1.9 eV a molecule (47% to 57% of the mean size). Their spread doesn't show this error, and how it's shared among the steps is unknown.", "A random 162 steps were searched again on PET-MAD alone, about three times as hard and from another seed. In rev-vdW-DF2 its top was over 0.1 eV lower (about 14% of a typical barrier) in 24, and that much higher in 11. Only 10 of the lower ones were converged saddles that lead to the products, and those were at most 0.5 eV lower.", "As a test of the program alone, VASP made r²SCAN+rVV10 single points on the same structures for 1099 steps of smaller fragments without spin. Its barriers differed from our DFT code's by a mean 0.004 eV (0.6% of their mean size), and by at most 0.03."], "outcome": "The top is a saddle that was converged on DFT's forces, with a negative curvature along its mode. DFT relaxations from its two sides gave the structures before and after it. Those could stop at 0.05 eV/Å, so either may be a shelf and no true minimum.", "top_above_the_reactants_eV": {"rev-vdW-DF2": 0.86, "r²SCAN+rVV10": 0.73, "optB88-vdW": 0.86, "RPBE": 0.96, "range": "0.23 eV, 27% of their mean size (0.13 eV without RPBE)"}, "reaction_energy_eV": {"rev-vdW-DF2": 0.81, "r²SCAN+rVV10": 0.69, "optB88-vdW": 0.83, "RPBE": 0.95, "range": "0.26 eV, 32% of their mean size (0.14 eV without RPBE)", "signs": "agree"}, "rates": {"about": "By transition-state theory, at kT/h over the highest in free energy of the top and the two sides, with no tunnelling, diffusion or count of equivalent paths. Where two fragments meet, a constant is per site, and is to be multiplied by both coverages. The adsorbate's atoms vibrate harmonically on a rigid slab, with imaginary modes and those under 50 cm⁻¹ raised to that, which understates the entropy of what is loosely bound.", "°C": [200, 300, 400], "forward": {"rev-vdW-DF2_zero_point_change_to_the_top_eV": -0.01, "rev-vdW-DF2_prefactor_over_the_top_at_300_°C_per_s": "2.6e+12", "log10_rate_constant_per_s": {"rev-vdW-DF2": [3.4, 5.0, 6.1], "r²SCAN+rVV10": [4.7, 6.1, 7.0], "optB88-vdW": [3.4, 5.0, 6.1], "RPBE": [2.3, 4.1, 5.4], "range": [2.4, 2.0, 1.6], "range_without_RPBE": [1.3, 1.1, 0.9]}}, "backward": {"rev-vdW-DF2_zero_point_change_to_the_top_eV": 0.0, "rev-vdW-DF2_prefactor_over_the_top_at_300_°C_per_s": "2.1e+12", "log10_rate_constant_per_s": {"rev-vdW-DF2": [11.9, 12.0, 12.0], "r²SCAN+rVV10": [11.9, 12.0, 12.0], "optB88-vdW": [12.1, 12.2, 12.2], "RPBE": [12.2, 12.3, 12.3], "range": [0.3, 0.3, 0.3], "range_without_RPBE": [0.2, 0.2, 0.2]}}}, "in_rev-vdW-DF2": {"apart": {"RuCl*": "Ru to 2 Ru and 2 Si", "Ru*": "Ru to 2 Ru and 2 Si", "Cl*": "Cl to 2 Ru"}, "along_the_path": {"before": {"eV_against_the_top_on_the_structures_mesh": -0.5, "parting_Ru1–Cl2_Å": 2.39, "bonded": "Ru to 2 Ru and 2 Si; Cl to 1 Ru"}, "top": {"eV_against_the_top_on_the_structures_mesh": 0.0, "parting_Ru1–Cl2_Å": 4.24, "bonded": "Ru to 2 Ru and 2 Si; Cl to 1 Ru"}, "after": {"eV_against_the_top_on_the_structures_mesh": -0.07, "parting_Ru1–Cl2_Å": 4.88, "bonded": "Ru to 2 Ru and 2 Si; Cl to 2 Ru"}}, "at_the_top": {"bonds_to_the_slab_Å": {"Ru1–Si(s)": [2.26, 2.26], "Ru1–Ru(s)": [2.58, 2.71], "Cl2–Ru(s)": [2.43]}, "bader_charge_e": -1.15, "bader_charges_e": {"Ru1": -0.63, "Cl2": -0.52}, "work_function_eV": {"clean": 5.14, "with_it": 5.18}, "d_band_centre_of_the_bonded_atoms_when_clean_eV": -1.33, "moment_of_the_cell_μB": 0.99, "largest_move_of_a_slab_atom_Å": 0.28, "wavenumbers_cm-1": "39i 37 78 168 190 242", "structure_Å": "Ru1 0.00 0.00 1.49; Cl2 -0.61 -4.13 2.23; Si(s) -1.06 -1.32 -0.01; Si(s) 0.91 1.48 0.04; Ru(s) -1.78 1.26 -0.12; Ru(s) 1.68 -1.16 -0.09; Ru(s) -0.10 -3.62 -0.10"}}, "run_times": ["a search for a fragment's poses with the learned potential PET-MAD (66 atoms): 93 s on 16 vCPUs (AMD EPYC).", "a search for a step's saddles with the learned potential PET-MAD (66 atoms): 592 s on 16 vCPUs (AMD EPYC).", "rev-vdW-DF2 search for a saddle and its ends in our DFT code, with the learned potential PET-MAD choosing the steps (66 atoms): 1,345 s on 16 vCPUs (AMD EPYC).", "rev-vdW-DF2 relaxation of a slab in our DFT code (64 atoms): 22 s on 16 vCPUs (AMD EPYC).", "rev-vdW-DF2 single point on a slab in our DFT code, with a search for lower electronic states, 3 runs (64 to 66 atoms): 13 to 228 s each on 16 vCPUs (AMD EPYC).", "r²SCAN+rVV10 single point on a slab in our DFT code, with a search for lower electronic states, 2 runs (64 to 66 atoms): 57 to 287 s each on 16 vCPUs (AMD EPYC).", "optB88-vdW single point on a slab in our DFT code, with a search for lower electronic states, 2 runs (64 to 66 atoms): 25 to 191 s each on 16 vCPUs (AMD EPYC).", "RPBE single point on a slab in our DFT code, with a search for lower electronic states, 2 runs (64 to 66 atoms): 15 to 90 s each on 16 vCPUs (AMD EPYC).", "searches for saddles and their ends with a learned potential, and not DFT (66 atoms): 18 s on one shared H100.", "rev-vdW-DF2 force constants of an adsorbate by finite differences in our DFT code (66 atoms): 220 s on 16 vCPUs (AMD EPYC)."]}